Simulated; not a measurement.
{"formula": "Hf2AsTe2", "space_group": "R-3m", "property": "plasma frequency and Fermi velocity", "method": {"name": "r²SCAN+rVV10", "program": "The DFT code and BoltzTraP2 26.3.1", "known_error": "In our tests on 28 metals, its plasma frequencies missed the measured ones by 13% in the median and were mostly too high, most of all in the magnets Fe and FeSn, at 1.7 and 2.6 times the measured."}, "notes": ["BoltzTraP2 interpolated the bands from 515 irreducible k-points. The sums over the Fermi surface are at 300 K, without spin–orbit coupling. The plasma frequency is Drude's, unscreened. All electrons are taken to have one mean free path λ, which isn't calculated. Correlations that make electrons heavier are left out."], "structure": {"cell": {"a": 3.876, "c": 29.724}, "sites": [["Hf", "6c", 0, 0, 0.3839], ["As", "3a", 0, 0, 0], ["Te", "6c", 0, 0, 0.2221]], "relaxed_in": "r²SCAN+rVV10", "starting_structure": "a calculated one, made by putting other elements into a structure from the Materials Project or the Crystallography Open Database and relaxing it with the learned potential PET-OMat"}, "values": {"plasma_frequency_eV": 3.82, "rms_fermi_velocity_1e5_m_per_s": 7.11, "resistivity_times_mean_free_path_1e-16_ohm_m2": 24.3, "lowest_plasma_frequency_eV": 1.68, "highest_plasma_frequency_eV": 4.53, "resistivity_times_mean_free_path_along_best_axis_1e-16_ohm_m2": 17.3, "resistivity_times_mean_free_path_along_worst_axis_1e-16_ohm_m2": 127}, "ground_state": {"method": "r²SCAN+rVV10", "program": "dft", "energy_above_hull_meV_per_atom": 0, "magnetic_order": "none"}, "notes_on_the_results": {"notes": ["The plasma frequency is 4.53 eV in the ab plane and 1.68 along c, with a root mean square of 3.82. On their own k-mesh, these sums have 0.29 states per eV and atom at the Fermi level.", "The resistivity times λ is 17.3 × 10⁻¹⁶ Ω m² in the ab plane and 127 along c, with a harmonic mean of 24.3."]}, "run_times": {"this_property": ["r²SCAN+rVV10 single point with band energies (5 atoms, 432 k-points, bands at 80 k-points): 14 s on 4 vCPUs (AMD EPYC).", "r²SCAN+rVV10 single point with band energies, 4 runs (5 atoms, 432 k-points): from 8 s (bands at 198 k-points) to 13 s (bands at 320 k-points) on 16 vCPUs (AMD EPYC), summing to 38 s.", "BoltzTraP2, band interpolation and Boltzmann transport, 3 runs (5 atoms, 6 bands): from 4 s (198 irreducible k-points) to 5 s (515 irreducible k-points) on 4 vCPUs (Intel Xeon), summing to 14 s.", "Together these used 12 vCPU-minutes."]}}